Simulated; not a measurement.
{"formula": "La9Ru4In5", "space_group": "I4/mmm", "property": "shifts of the vibrations at Γ with pressure", "method": {"name": "harmonic modes at Γ, from force constants by perturbation theory in r²SCAN, in cells with 2% less and more volume, with the shape and atoms relaxed", "program": "The DFT code, with our own scripts for the modes and their slopes", "known_error": "In our only test on a metal, Sb, the slope was nearly twice the measured one, while in 14 insulators without moments, half of 62 measured slopes, all under 10 cm⁻¹ per GPa, were met within 0.4."}, "notes": ["A Grüneisen parameter is −d ln ν/d ln V, and a slope is that times the frequency over the bulk modulus, both at zero pressure and 0 K.", "A line whose frequency is imaginary or zero is given no shift.", "Under 50 cm⁻¹ neither a Grüneisen parameter nor a slope counts as a value, since a small error in the forces can change them much.", "In our tests, two codes' Grüneisen parameters differed by up to 0.15 for lines above 170 cm⁻¹, and mostly by up to 0.4 for those from 90 to 150, and none under 90 was compared. For a line near 90 cm⁻¹ that pressure softens fast, they were −5.9 and −4.4.", "In our tests on 20 non-magnetic metals in r²SCAN, 1.5 times the k-points along each axis changed the highest line's Grüneisen parameter by 3% or less in 18, and by 10 and 14% in the other two.", "A negative frequency is an imaginary one.", "The k-points can move a metal's low modes far: in our tests a denser mesh raised one by half in one metal, and made a large imaginary one real in another."], "caution": "Some of these results are doubtful; see the notes after them.", "structure": {"cell": {"a": 10.884, "c": 8.368}, "sites": [["La", "2a", 0, 0, 0], ["La", "16n", 0, 0.2788, 0.3011], ["Ru", "8i", 0.3484, 0, 0], ["In", "2b", 0, 0, 0.5], ["In", "8h", 0.2196, 0.2196, 0]], "relaxed_in": "r²SCAN", "starting_structure": "a calculated one from the Open Quantum Materials Database"}, "values": {"highest_mode_slope_cm-1_per_GPa": 1.7, "highest_mode_gruneisen_parameter": 0.52, "least_gruneisen_parameter_of_modes_from_50_cm-1": 0.2, "modes": [{"frequency_cm-1": -19, "symmetry": "A2u", "allowed_in": "infrared", "gruneisen_parameter": null, "slope_cm-1_per_GPa": null, "kinetic_energy_and_motion": "La 84%"}, {"frequency_cm-1": 23, "symmetry": "A2u", "allowed_in": "infrared", "gruneisen_parameter": null, "slope_cm-1_per_GPa": null, "kinetic_energy_and_motion": "Ru 56%, La 28%, In 16%"}, {"frequency_cm-1": 44, "symmetry": "B1g", "allowed_in": "Raman", "gruneisen_parameter": null, "slope_cm-1_per_GPa": null, "kinetic_energy_and_motion": "La 72%, Ru 22%"}, {"frequency_cm-1": 53, "symmetry": "Eu", "allowed_in": "infrared", "gruneisen_parameter": 3.1, "slope_cm-1_per_GPa": 3.1, "kinetic_energy_and_motion": "La 53%, In 30%, Ru 17%"}, {"frequency_cm-1": 54, "symmetry": "Eg", "allowed_in": "Raman", "gruneisen_parameter": 1.2, "slope_cm-1_per_GPa": 1.2, "kinetic_energy_and_motion": "In 64%, La 34%"}, {"frequency_cm-1": 60, "symmetry": "A2u", "allowed_in": "infrared", "gruneisen_parameter": 0.9, "slope_cm-1_per_GPa": 1.0, "kinetic_energy_and_motion": "La 59%, In 25%, Ru 16%"}, {"frequency_cm-1": 64, "symmetry": "B2u", "allowed_in": "neither Raman nor infrared", "gruneisen_parameter": 1.2, "slope_cm-1_per_GPa": 1.5, "kinetic_energy_and_motion": "La 100%"}, {"frequency_cm-1": 70, "symmetry": "Eg", "allowed_in": "Raman", "gruneisen_parameter": 2.1, "slope_cm-1_per_GPa": 2.7, "kinetic_energy_and_motion": "La 53%, Ru 47%"}, {"frequency_cm-1": 71, "symmetry": "Eg", "allowed_in": "Raman", "gruneisen_parameter": 1.4, "slope_cm-1_per_GPa": 1.8, "kinetic_energy_and_motion": "La 78%"}, {"frequency_cm-1": 74, "symmetry": "A2g", "allowed_in": "neither Raman nor infrared", "gruneisen_parameter": 0.6, "slope_cm-1_per_GPa": 0.8, "kinetic_energy_and_motion": "La 89%"}, {"frequency_cm-1": 79, "symmetry": "Eu", "allowed_in": "infrared", "gruneisen_parameter": 0.9, "slope_cm-1_per_GPa": 1.3, "kinetic_energy_and_motion": "In 56%, La 31%"}, {"frequency_cm-1": 82, "symmetry": "B1u", "allowed_in": "neither Raman nor infrared", "gruneisen_parameter": 1.1, "slope_cm-1_per_GPa": 1.7, "kinetic_energy_and_motion": "La 57%, In 43%"}, {"frequency_cm-1": 83, "symmetry": "A1g", "allowed_in": "Raman", "gruneisen_parameter": 1.0, "slope_cm-1_per_GPa": 1.5, "kinetic_energy_and_motion": "Ru 60%, In 40%"}, {"frequency_cm-1": 84, "symmetry": "B2g", "allowed_in": "Raman", "gruneisen_parameter": 0.9, "slope_cm-1_per_GPa": 1.5, "kinetic_energy_and_motion": "In 80%"}, {"frequency_cm-1": 87, "symmetry": "Eg", "allowed_in": "Raman", "gruneisen_parameter": 1.4, "slope_cm-1_per_GPa": 2.2, "kinetic_energy_and_motion": "La 60%, Ru 33%"}, {"frequency_cm-1": 89, "symmetry": "A2u", "allowed_in": "infrared", "gruneisen_parameter": 2.5, "slope_cm-1_per_GPa": 4.1, "kinetic_energy_and_motion": "In 66%, La 33%"}, {"frequency_cm-1": 89, "symmetry": "A2g", "allowed_in": "neither Raman nor infrared", "gruneisen_parameter": 0.5, "slope_cm-1_per_GPa": 0.8, "kinetic_energy_and_motion": "Ru 59%, In 31%"}, {"frequency_cm-1": 91, "symmetry": "B1u", "allowed_in": "neither Raman nor infrared", "gruneisen_parameter": 1.8, "slope_cm-1_per_GPa": 3.0, "kinetic_energy_and_motion": "In 57%, La 43%"}, {"frequency_cm-1": 95, "symmetry": "Eu", "allowed_in": "infrared", "gruneisen_parameter": 0.6, "slope_cm-1_per_GPa": 1.0, "kinetic_energy_and_motion": "Ru 48%, La 40%"}, {"frequency_cm-1": 97, "symmetry": "B2u", "allowed_in": "neither Raman nor infrared", "gruneisen_parameter": 0.3, "slope_cm-1_per_GPa": 0.5, "kinetic_energy_and_motion": "La 76%, Ru 24%"}, {"frequency_cm-1": 99, "symmetry": "A1g", "allowed_in": "Raman", "gruneisen_parameter": 0.2, "slope_cm-1_per_GPa": 0.4, "kinetic_energy_and_motion": "In 41%, La 34%, Ru 25%"}, {"frequency_cm-1": 99, "symmetry": "B1g", "allowed_in": "Raman", "gruneisen_parameter": 1.5, "slope_cm-1_per_GPa": 2.7, "kinetic_energy_and_motion": "Ru 49%, La 30%, In 21%"}, {"frequency_cm-1": 104, "symmetry": "Eu", "allowed_in": "infrared", "gruneisen_parameter": 1.6, "slope_cm-1_per_GPa": 3.0, "kinetic_energy_and_motion": "In 44%, La 38%, Ru 18%"}, {"frequency_cm-1": 109, "symmetry": "B2u", "allowed_in": "neither Raman nor infrared", "gruneisen_parameter": 1.7, "slope_cm-1_per_GPa": 3.4, "kinetic_energy_and_motion": "Ru 75%, La 25%"}, {"frequency_cm-1": 110, "symmetry": "A2u", "allowed_in": "infrared", "gruneisen_parameter": 1.3, "slope_cm-1_per_GPa": 2.7, "kinetic_energy_and_motion": "In 59%, La 40%"}, {"frequency_cm-1": 111, "symmetry": "Eg", "allowed_in": "Raman", "gruneisen_parameter": 1.6, "slope_cm-1_per_GPa": 3.3, "kinetic_energy_and_motion": "La 75%, In 19%"}, {"frequency_cm-1": 114, "symmetry": "A1g", "allowed_in": "Raman", "gruneisen_parameter": 1.6, "slope_cm-1_per_GPa": 3.5, "kinetic_energy_and_motion": "La 80%"}, {"frequency_cm-1": 116, "symmetry": "Eu", "allowed_in": "infrared", "gruneisen_parameter": 0.8, "slope_cm-1_per_GPa": 1.7, "kinetic_energy_and_motion": "Ru 45%, In 32%, La 23%"}, {"frequency_cm-1": 116, "symmetry": "B2g", "allowed_in": "Raman", "gruneisen_parameter": 1.4, "slope_cm-1_per_GPa": 3.0, "kinetic_energy_and_motion": "La 68%, Ru 31%"}, {"frequency_cm-1": 117, "symmetry": "A1u", "allowed_in": "neither Raman nor infrared", "gruneisen_parameter": 0.9, "slope_cm-1_per_GPa": 1.9, "kinetic_energy_and_motion": "La 100%"}, {"frequency_cm-1": 127, "symmetry": "B1g", "allowed_in": "Raman", "gruneisen_parameter": 1.1, "slope_cm-1_per_GPa": 2.5, "kinetic_energy_and_motion": "La 72%"}, {"frequency_cm-1": 128, "symmetry": "B2g", "allowed_in": "Raman", "gruneisen_parameter": 1.0, "slope_cm-1_per_GPa": 2.3, "kinetic_energy_and_motion": "Ru 60%, La 21%, In 19%"}, {"frequency_cm-1": 129, "symmetry": "Eu", "allowed_in": "infrared", "gruneisen_parameter": 1.5, "slope_cm-1_per_GPa": 3.6, "kinetic_energy_and_motion": "La 63%, In 28%"}, {"frequency_cm-1": 142, "symmetry": "Eu", "allowed_in": "infrared", "gruneisen_parameter": 0.8, "slope_cm-1_per_GPa": 2.0, "kinetic_energy_and_motion": "La 85%"}, {"frequency_cm-1": 149, "symmetry": "A1g", "allowed_in": "Raman", "gruneisen_parameter": 0.8, "slope_cm-1_per_GPa": 2.2, "kinetic_energy_and_motion": "La 86%"}, {"frequency_cm-1": 177, "symmetry": "Eu", "allowed_in": "infrared", "gruneisen_parameter": 0.92, "slope_cm-1_per_GPa": 3.0, "kinetic_energy_and_motion": "In 59%, Ru 29%"}, {"frequency_cm-1": 178, "symmetry": "A2g", "allowed_in": "neither Raman nor infrared", "gruneisen_parameter": 0.88, "slope_cm-1_per_GPa": 2.9, "kinetic_energy_and_motion": "In 62%, Ru 37%"}, {"frequency_cm-1": 181, "symmetry": "B1g", "allowed_in": "Raman", "gruneisen_parameter": 0.52, "slope_cm-1_per_GPa": 1.7, "kinetic_energy_and_motion": "In 58%, La 26%, Ru 16%"}], "bulk_modulus_GPa": 54, "percent_change_of_axes_for_1_percent_of_volume": {"a": 0.39, "c": 0.23}}, "ground_state": {"method": "r²SCAN", "program": "dft", "energy_above_hull_meV_per_atom": 0, "magnetic_order": "none"}, "notes_on_the_results": {"notes": ["If it's really a metal, free electrons largely hide the infrared lines.", "The lowest frequency is too near zero to tell whether the crystal would distort, since for such a vibration a real one under 20 cm⁻¹ can't be told from an imaginary one.", "Its harmonic spectrum, by frozen waves, has a mode of 18i cm⁻¹ at Γ, so the crystal may distort at 0 K, and all of this is for the undistorted structure."]}, "run_times": {"this_property": ["r²SCAN relaxation in a fixed cell, 5 runs (18 atoms, 192 k-points): from 13 s (2 steps) to 41 s (4 steps) on 16 vCPUs, summing to 2.2 min.", "r²SCAN DFPT Γ-point phonons with their ground state, 3 runs (18 atoms, 192 k-points): 53 min to 2.2 h each on 16 vCPUs (Intel Xeon), summing to 4.6 h.", "Together these used 73 vCPU-hours."]}}